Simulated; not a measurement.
{"formula": "HfO2", "space_group": "P4_2/nmc", "property": "barrier to an ion's migration", "of": {"ion": "O", "charge": -2, "mechanism": "interstitial", "path": "the easiest"}, "method": {"name": "a search for hops in the learned potential PET-MAD, which gave no path to be calculated in r²SCAN", "program": "UPET 0.3.1 and ASE 3.30", "known_error": "For insulators' own interstitials we have compared only four barriers with measurements, and plain r²SCAN was 0.2 to 0.4 eV too low for F in three fluorites, and 0.06 for Ag in AgBr."}, "notes": ["Within one search, any second potential only recalculates the energies, with no atom moved, and its figures aren't given here.", "The values leave out spin–orbit coupling.", "The remaining notes are on the crystal's structure and ground state.", "The gap in r²SCAN is typically 20 to 30% too narrow, by our tests."], "values": {"barrier_eV": null}, "structure": {"origin_choice": 2, "cell": {"a": 3.577, "c": 5.202}, "sites": [["Hf", "2a", 0.75, 0.25, 0.75], ["O", "4d", 0.25, 0.25, 0.0539]], "relaxed_in": "r²SCAN", "starting_structure": "a calculated one from the Materials Project"}, "ground_state": {"method": "r²SCAN", "program": "dft", "energy_above_hull_meV_per_atom": 48, "magnetic_order": "none"}, "notes_on_the_results": {"notes": ["No barrier is given, since in the learned potential PET-MAD the atoms round the interstitial rearrange too far for it to be followed from site to site, which can be a sign that the crystal itself is unstable. That rests on structures that the potential relaxed and DFT didn't.", "The remaining notes are on the crystal's structure and ground state.", "The crystal lies 48 meV per atom above another structure of this formula, a measured one (COD 1528988) in space group P2_1/c."]}, "run_times": {"this_property": ["The learned potential PET-MAD, relaxations and nudged elastic bands for an interstitial's hops, unfinished (49 atoms): 56 s on 16 vCPUs (AMD EPYC)."]}}